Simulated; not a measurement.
{"formula": "Cu2MoSe4", "space_group": "P-42m", "property": "point defect", "of": {"defect": "interstitial H"}, "method": {"name": "DD-RSH-CAM supercell at one k-point, with the atoms held where r²SCAN+rVV10 left them after a search in PBEsol, and corrected for its size", "program": "VASP 6.6.1, with our DFT code for the band gap and the permittivities, and pydefect 0.10.1 for the correction"}, "notes": ["Charges from +1 to −1 were calculated, in a supercell of 56 atoms whose images lie 11.0 Å apart. There, at one mean-value k-point, away from Γ, VASP relaxed eleven defect structures with PBEsol, and then, with r²SCAN+rVV10, the best at each charge that the defect held. A relaxation stops, often at its first step in the second functional, once it is predicted to gain under 4 meV more in the first or 8 meV in the second, and that gain is counted. One that runs out of steps may have up to 50 meV left. The size correction (after Kumagai and Oba) uses a static permittivity of 6.4 to 8.6 by axis.", "Only its likeliest places were calculated, so a lower one may have been missed. Only the nearest neighbours are listed, so longer bonds may be left out.", "The remaining notes are on the crystal's structure and ground state.", "r²SCAN+rVV10 puts Cu's and Ag's filled d levels too high, so such a compound's gap is typically 0.6 to 1.1 eV too narrow, and can close."], "values": {"host_band_gap_eV": 1.62, "stable_charges": [1, 0], "further_charges_may_be_stable": true, "transition_levels": [{"charges": "+1/0", "above_valence_band_eV": 0.69, "below_conduction_band_eV": 0.92}]}, "structure": {"cell": {"a": 5.497, "c": 5.48}, "sites": [["Cu", "2e", 0.5, 0, 0], ["Mo", "1a", 0, 0, 0], ["Se", "4n", 0.2441, 0.2441, 0.2566]], "relaxed_in": "r²SCAN+rVV10", "starting_structure": "a calculated one from the Alexandria database"}, "ground_state": {"method": "r²SCAN+rVV10", "program": "our DFT code", "energy_above_hull_meV_per_atom": 45, "magnetic_order": "none"}, "notes_on_the_results": {"notes": ["VASP then ran DD-RSH-CAM on four of the defect's structures and on the perfect cell, with the atoms held. Those are the states that were stable in r²SCAN or might become so, and the hybrid hasn't tested any other charge. The valence-band top is the perfect cell's highest level, moved by r²SCAN's step from its k-point to the true top, and the gap of 1.6 eV is DD-RSH-CAM's by our DFT code. DD-RSH-CAM's share of exact exchange falls from 100% at short range to 14% at long range, which is the inverse of the crystal's electronic permittivity, and is half way between at 0.4 Å. Where a band edge is made of d levels whose shell isn't full, DD-RSH-CAM's gap can be far too wide: by 1 to 3 eV in the monoxides from MnO to NiO (Liu et al., 2020, J. Phys.: Condens. Matter 32, 015502). In our tests it is 0.7 eV too wide in TiO₂, whose shell is empty, and in LiCoO₂, whose cobalt has no moment, it is 6.5 eV where HSE06 gives 4.2. In our tests DD-RSH-CAM gives Cu₂O its measured gap, but makes those of CuCl, CuBr and CuI 0.5 to 0.8 eV too wide.", "As the Fermi level rises through the gap, the defect's charge goes from +1 to 0. (+1/0) lies 0.69 eV above the valence-band top and 0.92 eV below the conduction-band bottom. No negative state was found to be stable in the gap (but no starting structure put a second electron into the first one's distortion).", "Counting from the valence-band top, the study from r²SCAN+rVV10's energies, in HSE06's gap of 1.4 eV, has (+1/0) at 0.67 eV. That puts (+1/0) 0.69 eV below HSE06's conduction-band bottom. That study's energy at a charge of 0 isn't plain r²SCAN's, whose self-interaction tends to spread a carrier. The trapped electron's energy is taken from its orbital, as calculated in the same structure without that carrier. Not all of that study's levels are settled.", "At a charge of +1, it has 1 Se at 1.47 Å. At a charge of 0, with one unpaired electron and 73% of the atoms' spin on one Mo, it has 1 Se at 1.51 Å.", "With self-interaction taken out, the study in r²SCAN traps an electron 0.69 eV from the conduction-band bottom, at a charge of 0. Methods can differ by half an eV or more on such a carrier, even on one structure.", "The remaining notes are on the crystal's structure and ground state.", "Another structure of this formula, one built by analogy with a form of Cu₂WSe₄, in space group I-42m, lies 8 meV per atom below the crystal."], "on_the_method": {"known_error": "This sort of defect wasn't checked systematically, but donors' levels deeper than 0.1 eV were 0.4 eV from measured ones on average, and anion vacancies' 0.2 eV."}}, "run_times": {"this_property": ["Our DFT code, r²SCAN DFPT permittivity and Born charges with their ground state (7 atoms, 128 k-points, further k-points of its own for the field's response): 18 s on 16 vCPUs (AMD EPYC).", "Our DFT code, RPA@r²SCAN dielectric matrix at one q-point with its ground state (7 atoms, 2 k-points, 691 empty bands, 150 eV screening cutoff): 20 s on 16 vCPUs (Intel Xeon).", "Our DFT code, DD-RSH-CAM single point (7 atoms, 5×5×5 k-mesh): 68 s on 16 vCPUs (Intel Xeon).", "Our DFT code, DD-RSH-CAM's screened stand-in single point with band energies (7 atoms, 5×5×5 k-mesh, bands at 6 k-points): 2.1 min on 16 vCPUs (Intel Xeon).", "Our DFT code, r²SCAN single point, 2 runs (7 atoms): 7 s (54 k-points) and 14 s (250 k-points) on 4 vCPUs (AMD EPYC).", "Our DFT code, r²SCAN single point with band energies, 4 runs (7 atoms): from 11 s (108 k-points, bands at 4 k-points) to 22 s (128 k-points, bands at 99 k-points) on 4 vCPUs, summing to 61 s.", "Our DFT code, HSE06 single point with band energies (7 atoms, 5×5×5 k-mesh, bands at 6 k-points): 60 s on 16 vCPUs (AMD EPYC).", "Our DFT code, r²SCAN DFPT Γ-point phonons, permittivity and Born charges with their ground state (7 atoms, 128 k-points, further k-points of its own for the field's response): 34 s on 16 vCPUs (AMD EPYC).", "pydefect, finite-size charge corrections, 21 runs: 2 to 5 s each on 4 vCPUs, summing to 56 s.", "Its runs, timed or not, include those on the perfect crystal, and the semilocal search for the defect's structures."]}}